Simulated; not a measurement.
{"formula": "RbLuSe2", "space_group": "R-3m", "property": "effective masses", "method": {"name": "r²SCAN+rVV10 without spin–orbit coupling or phonons, as the bare bands' conductivity masses, averaged over each edge's carriers at 300 K", "program": "The DFT code and BoltzTraP2 26.3.1", "known_error": "In our tests against HSE06 with spin–orbit coupling, r²SCAN's mean masses were 8% off for the electrons of 12 semiconductors and 13% off for the holes of nine, which were mostly too light."}, "notes": ["A carrier's mass is the harmonic mean over directions.", "The distance to the next band is the least at one k-point, among the states within 0.1 eV of the edge.", "Spin–orbit coupling splits a degenerate valence top, and can make the holes' density-of-states mass lighter.", "Coordinates of k are in the reciprocal axes of the conventional cell.", "The remaining notes are on the crystal's structure and ground state.", "The gap in r²SCAN+rVV10 is typically 20 to 30% too narrow, by our tests."], "values": {"electron_mass_mₑ": 0.48, "electron_masses_by_direction_mₑ": {"in the ab plane": 0.43, "along c": 0.65}, "electron_density_of_states_mass_mₑ": 1.3, "effective_density_of_conduction_states_at_300_K_per_cm3": 3.6e+19, "conduction_bottom_at": "zone-boundary point k = (0, 0.5, 1)", "distance_to_the_next_conduction_band_eV": 2.23, "hole_mass_mₑ": 0.66, "hole_masses_by_direction_mₑ": {"in the ab plane": 0.47, "along c": 3.6}, "hole_density_of_states_mass_mₑ": 1.4, "effective_density_of_valence_states_at_300_K_per_cm3": 4.1e+19, "valence_top_at": "Γ", "distance_to_the_next_valence_band_eV": 0.0}, "structure": {"cell": {"a": 4.113, "c": 23.645}, "sites": [["Rb", "3a", 0, 0, 0], ["Lu", "3b", 0, 0, 0.5], ["Se", "6c", 0, 0, 0.2314]], "relaxed_in": "r²SCAN+rVV10", "starting_structure": "a measured one from the Crystallography Open Database"}, "ground_state": {"method": "r²SCAN+rVV10", "program": "dft", "energy_above_hull_meV_per_atom": 0, "magnetic_order": "none"}, "notes_on_the_results": {"notes": ["Two bands meet at the valence top."]}, "run_times": {"this_property": ["r²SCAN+rVV10 single point with band energies, 6 runs (4 atoms, 100 k-points): from 7 s (bands at 58 k-points) to 13 s (bands at 320 k-points) on 4 vCPUs (AMD EPYC), summing to 63 s.", "BoltzTraP2, band interpolation and Boltzmann transport (4 atoms, 4 bands, 625 irreducible k-points): 41 s on 4 vCPUs (Intel Xeon).", "Together these used 6.9 vCPU-minutes."]}}